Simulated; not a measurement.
{"formula": "PdSe", "space_group": "P4_2/mbc", "property": "infrared spectrum", "method": {"name": "r²SCAN, from the harmonic vibrations at Γ and the Born charges", "program": "dft", "known_error": "In our tests of r²SCAN on 200 measured infrared and Raman lines of 41 crystals, half of the frequencies were within 1.6% and nine in ten within 7%, soft ones worst, but no intensity was compared with a measurement."}, "notes": ["By symmetry, the optical modes are 9A1g + 11B1g + 9B2g + 16Eg, seen in Raman spectra alone; 8A2u + 19Eu, seen in infrared spectra alone; and 7A1u + 11A2g + 9B1u + 7B2u, seen in neither.", "Only a few kinds of bond are examined in naming a mode's motion, so it may also stretch others.", "The lines are at their harmonic, transverse frequencies. Stability away from Γ wasn't calculated. Intensities are areas, averaged over directions and for a mole of the formula as it's written. A relative one has the largest as 100, and is null where symmetry forbids the line. Brackets give the direction of the field that is absorbed. Only the main shares of the kinetic energy are given."], "caution": "The crystal's structure or ground state is in some doubt; see the notes after the results.", "structure": {"cell": {"a": 11.688, "c": 7.057}, "sites": [["Pd", "8g", 0.1128, 0.6128, 0.25], ["Pd", "8h", 0.0448, 0.1303, 0], ["Pd", "8h", 0.2314, 0.3578, 0], ["Se", "8g", 0.4036, 0.9036, 0.25], ["Se", "16i", 0.1103, 0.823, 0.2245]], "relaxed_in": "r²SCAN", "starting_structure": "a measured one from the Crystallography Open Database"}, "values": {"infrared_active_lines": 27, "strongest_line_cm-1": 264, "its_intensity_km_per_mol": 17.0, "total_intensity_km_per_mol": 84.0, "highest_polar_longitudinal_frequency_cm-1": 266, "lines": [{"frequency_cm-1": 36, "symmetry": "B1g", "relative_intensity": null, "raman_active": true, "kinetic_energy": "Pd 56%, Se 44%"}, {"frequency_cm-1": 46, "symmetry": "Eu (⊥ c)", "relative_intensity": 0, "raman_active": false, "kinetic_energy": "Pd 60%, Se 40%"}, {"frequency_cm-1": 49, "symmetry": "A2g", "relative_intensity": null, "raman_active": false, "kinetic_energy": "Pd 90%"}, {"frequency_cm-1": 49, "symmetry": "Eg", "relative_intensity": null, "raman_active": true, "kinetic_energy": "Se 53%, Pd 47%"}, {"frequency_cm-1": 55, "symmetry": "A1u", "relative_intensity": null, "raman_active": false, "kinetic_energy": "Pd 52%, Se 48%"}, {"frequency_cm-1": 55, "symmetry": "B1u", "relative_intensity": null, "raman_active": false, "kinetic_energy": "Se 51%, Pd 49%"}, {"frequency_cm-1": 61, "symmetry": "A1g", "relative_intensity": null, "raman_active": true, "kinetic_energy": "Pd 55%, Se 45%"}, {"frequency_cm-1": 64, "symmetry": "B1g", "relative_intensity": null, "raman_active": true, "kinetic_energy": "Pd 96%"}, {"frequency_cm-1": 65, "symmetry": "Eu (⊥ c)", "relative_intensity": 0, "raman_active": false, "kinetic_energy": "Pd 95%"}, {"frequency_cm-1": 68, "symmetry": "A2g", "relative_intensity": null, "raman_active": false, "kinetic_energy": "Pd 61%, Se 39%"}, {"frequency_cm-1": 68, "symmetry": "B2g", "relative_intensity": null, "raman_active": true, "kinetic_energy": "Pd 77%, Se 23%"}, {"frequency_cm-1": 78, "symmetry": "A2u (∥ c)", "relative_intensity": 0, "raman_active": false, "kinetic_energy": "Se 52%, Pd 48%"}, {"frequency_cm-1": 79, "symmetry": "Eg", "relative_intensity": null, "raman_active": true, "kinetic_energy": "Pd 54%, Se 46%"}, {"frequency_cm-1": 85, "symmetry": "B1g", "relative_intensity": null, "raman_active": true, "kinetic_energy": "Pd 94%"}, {"frequency_cm-1": 87, "symmetry": "A2g", "relative_intensity": null, "raman_active": false, "kinetic_energy": "Pd 78%, Se 22%"}, {"frequency_cm-1": 89, "symmetry": "Eg", "relative_intensity": null, "raman_active": true, "kinetic_energy": "Pd 58%, Se 42%"}, {"frequency_cm-1": 90, "symmetry": "B2g", "relative_intensity": null, "raman_active": true, "kinetic_energy": "Pd 81%, Se 19%"}, {"frequency_cm-1": 90, "symmetry": "B1u", "relative_intensity": null, "raman_active": false, "kinetic_energy": "Pd 86%"}, {"frequency_cm-1": 91, "symmetry": "Eu (⊥ c)", "relative_intensity": 30, "raman_active": false, "kinetic_energy": "Pd 83%, Se 17%"}, {"frequency_cm-1": 92, "symmetry": "A1g", "relative_intensity": null, "raman_active": true, "kinetic_energy": "Pd 92%"}, {"frequency_cm-1": 93, "symmetry": "Eu (⊥ c)", "relative_intensity": 44, "raman_active": false, "kinetic_energy": "Pd 84%, Se 16%"}, {"frequency_cm-1": 94, "symmetry": "B1g", "relative_intensity": null, "raman_active": true, "kinetic_energy": "Pd 90%"}, {"frequency_cm-1": 97, "symmetry": "Eu (⊥ c)", "relative_intensity": 43, "raman_active": false, "kinetic_energy": "Pd 95%"}, {"frequency_cm-1": 97, "symmetry": "A2g", "relative_intensity": null, "raman_active": false, "kinetic_energy": "Pd 91%"}, {"frequency_cm-1": 98, "symmetry": "Eg", "relative_intensity": null, "raman_active": true, "kinetic_energy": "Pd 55%, Se 45%"}, {"frequency_cm-1": 101, "symmetry": "Eu (⊥ c)", "relative_intensity": 7, "raman_active": false, "kinetic_energy": "Pd 93%"}, {"frequency_cm-1": 101, "symmetry": "A1g", "relative_intensity": null, "raman_active": true, "kinetic_energy": "Pd 98%"}, {"frequency_cm-1": 103, "symmetry": "B1u", "relative_intensity": null, "raman_active": false, "kinetic_energy": "Pd 55%, Se 45%"}, {"frequency_cm-1": 103, "symmetry": "B2g", "relative_intensity": null, "raman_active": true, "kinetic_energy": "Pd 90%"}, {"frequency_cm-1": 105, "symmetry": "Eg", "relative_intensity": null, "raman_active": true, "kinetic_energy": "Pd 74%, Se 26%"}, {"frequency_cm-1": 105, "symmetry": "Eu (⊥ c)", "relative_intensity": 5, "raman_active": false, "kinetic_energy": "Pd 70%, Se 30%"}, {"frequency_cm-1": 108, "symmetry": "A2u (∥ c)", "relative_intensity": 70, "raman_active": false, "kinetic_energy": "Pd 85%"}, {"frequency_cm-1": 114, "symmetry": "A2u (∥ c)", "relative_intensity": 2, "raman_active": false, "kinetic_energy": "Pd 59%, Se 41%"}, {"frequency_cm-1": 116, "symmetry": "A2g", "relative_intensity": null, "raman_active": false, "kinetic_energy": "Pd 73%, Se 27%"}, {"frequency_cm-1": 121, "symmetry": "Eg", "relative_intensity": null, "raman_active": true, "kinetic_energy": "Pd 63%, Se 37%"}, {"frequency_cm-1": 121, "symmetry": "B1g", "relative_intensity": null, "raman_active": true, "kinetic_energy": "Pd 64%, Se 36%"}, {"frequency_cm-1": 122, "symmetry": "B2u", "relative_intensity": null, "raman_active": false, "kinetic_energy": "Pd 50%, Se 50%"}, {"frequency_cm-1": 124, "symmetry": "A1u", "relative_intensity": null, "raman_active": false, "kinetic_energy": "Pd 53%, Se 47%"}, {"frequency_cm-1": 129, "symmetry": "Eu (⊥ c)", "relative_intensity": 2, "raman_active": false, "kinetic_energy": "Pd 70%, Se 30%"}, {"frequency_cm-1": 132, "symmetry": "A1g", "relative_intensity": null, "raman_active": true, "kinetic_energy": "Pd 64%, Se 36%"}, {"frequency_cm-1": 132, "symmetry": "B2u", "relative_intensity": null, "raman_active": false, "kinetic_energy": "Se 59%, Pd 41%"}, {"frequency_cm-1": 137, "symmetry": "B2g", "relative_intensity": null, "raman_active": true, "kinetic_energy": "Pd 59%, Se 41%"}, {"frequency_cm-1": 139, "symmetry": "Eu (⊥ c)", "relative_intensity": 2, "raman_active": false, "kinetic_energy": "Pd 65%, Se 35%"}, {"frequency_cm-1": 145, "symmetry": "A2g", "relative_intensity": null, "raman_active": false, "kinetic_energy": "Pd 70%, Se 30%"}, {"frequency_cm-1": 153, "symmetry": "B1g", "relative_intensity": null, "raman_active": true, "kinetic_energy": "Pd 60%, Se 40%"}, {"frequency_cm-1": 156, "symmetry": "Eg", "relative_intensity": null, "raman_active": true, "kinetic_energy": "Se 55%, Pd 45%"}, {"frequency_cm-1": 159, "symmetry": "B1u", "relative_intensity": null, "raman_active": false, "kinetic_energy": "Pd 70%, Se 30%"}, {"frequency_cm-1": 160, "symmetry": "Eu (⊥ c)", "relative_intensity": 2, "raman_active": false, "kinetic_energy": "Pd 67%, Se 33%"}, {"frequency_cm-1": 162, "symmetry": "B2u", "relative_intensity": null, "raman_active": false, "kinetic_energy": "Pd 60%, Se 40%"}, {"frequency_cm-1": 163, "symmetry": "A1u", "relative_intensity": null, "raman_active": false, "kinetic_energy": "Se 60%, Pd 40%"}, {"frequency_cm-1": 165, "symmetry": "B2g", "relative_intensity": null, "raman_active": true, "kinetic_energy": "Pd 73%, Se 27%"}, {"frequency_cm-1": 170, "symmetry": "A1g", "relative_intensity": null, "raman_active": true, "kinetic_energy": "Pd 71%, Se 29%"}, {"frequency_cm-1": 171, "symmetry": "B1u", "relative_intensity": null, "raman_active": false, "kinetic_energy": "Se 92%"}, {"frequency_cm-1": 177, "symmetry": "Eg", "relative_intensity": null, "raman_active": true, "kinetic_energy": "Se 98%"}, {"frequency_cm-1": 179, "symmetry": "A2u (∥ c)", "relative_intensity": 15, "raman_active": false, "kinetic_energy": "Se 97%"}, {"frequency_cm-1": 193, "symmetry": "B1u", "relative_intensity": null, "raman_active": false, "kinetic_energy": "Se 91%"}, {"frequency_cm-1": 194, "symmetry": "A2u (∥ c)", "relative_intensity": 39, "raman_active": false, "kinetic_energy": "Se 95%", "motion": "stretches Pd–Se"}, {"frequency_cm-1": 197, "symmetry": "B1g", "relative_intensity": null, "raman_active": true, "kinetic_energy": "Se 77%, Pd 23%"}, {"frequency_cm-1": 197, "symmetry": "Eg", "relative_intensity": null, "raman_active": true, "kinetic_energy": "Se 90%"}, {"frequency_cm-1": 199, "symmetry": "A2g", "relative_intensity": null, "raman_active": false, "kinetic_energy": "Se 89%"}, {"frequency_cm-1": 202, "symmetry": "Eu (⊥ c)", "relative_intensity": 57, "raman_active": false, "kinetic_energy": "Se 97%"}, {"frequency_cm-1": 202, "symmetry": "B2u", "relative_intensity": null, "raman_active": false, "kinetic_energy": "Se 72%, Pd 28%"}, {"frequency_cm-1": 207, "symmetry": "Eg", "relative_intensity": null, "raman_active": true, "kinetic_energy": "Se 75%, Pd 25%", "motion": "stretches Pd–Se"}, {"frequency_cm-1": 208, "symmetry": "A1u", "relative_intensity": null, "raman_active": false, "kinetic_energy": "Se 81%, Pd 19%", "motion": "stretches Pd–Se"}, {"frequency_cm-1": 208, "symmetry": "B1u", "relative_intensity": null, "raman_active": false, "kinetic_energy": "Se 72%, Pd 28%", "motion": "stretches Pd–Se"}, {"frequency_cm-1": 211, "symmetry": "A2g", "relative_intensity": null, "raman_active": false, "kinetic_energy": "Se 94%"}, {"frequency_cm-1": 212, "symmetry": "Eu (⊥ c)", "relative_intensity": 0, "raman_active": false, "kinetic_energy": "Se 98%"}, {"frequency_cm-1": 216, "symmetry": "Eg", "relative_intensity": null, "raman_active": true, "kinetic_energy": "Se 74%, Pd 26%", "motion": "stretches Pd–Se"}, {"frequency_cm-1": 218, "symmetry": "A1g", "relative_intensity": null, "raman_active": true, "kinetic_energy": "Se 88%", "motion": "stretches Pd–Se"}, {"frequency_cm-1": 219, "symmetry": "Eu (⊥ c)", "relative_intensity": 0, "raman_active": false, "kinetic_energy": "Se 92%", "motion": "stretches Pd–Se"}, {"frequency_cm-1": 220, "symmetry": "B2u", "relative_intensity": null, "raman_active": false, "kinetic_energy": "Se 73%, Pd 27%", "motion": "stretches Pd–Se"}, {"frequency_cm-1": 220, "symmetry": "B2g", "relative_intensity": null, "raman_active": true, "kinetic_energy": "Se 94%", "motion": "stretches Pd–Se"}, {"frequency_cm-1": 221, "symmetry": "A2u (∥ c)", "relative_intensity": 0, "raman_active": false, "kinetic_energy": "Pd 52%, Se 48%", "motion": "stretches Pd–Se"}, {"frequency_cm-1": 222, "symmetry": "A1u", "relative_intensity": null, "raman_active": false, "kinetic_energy": "Se 54%, Pd 46%", "motion": "stretches Pd–Se"}, {"frequency_cm-1": 223, "symmetry": "B1g", "relative_intensity": null, "raman_active": true, "kinetic_energy": "Se 92%", "motion": "stretches Pd–Se"}, {"frequency_cm-1": 225, "symmetry": "Eg", "relative_intensity": null, "raman_active": true, "kinetic_energy": "Se 55%, Pd 45%", "motion": "stretches Pd–Se"}, {"frequency_cm-1": 226, "symmetry": "B1g", "relative_intensity": null, "raman_active": true, "kinetic_energy": "Se 73%, Pd 27%", "motion": "stretches Pd–Se"}, {"frequency_cm-1": 230, "symmetry": "B2u", "relative_intensity": null, "raman_active": false, "kinetic_energy": "Pd 55%, Se 45%", "motion": "stretches Pd–Se"}, {"frequency_cm-1": 231, "symmetry": "Eg", "relative_intensity": null, "raman_active": true, "kinetic_energy": "Se 52%, Pd 48%", "motion": "stretches Pd–Se"}, {"frequency_cm-1": 231, "symmetry": "Eu (⊥ c)", "relative_intensity": 6, "raman_active": false, "kinetic_energy": "Se 65%, Pd 35%", "motion": "stretches Pd–Se"}, {"frequency_cm-1": 232, "symmetry": "A1g", "relative_intensity": null, "raman_active": true, "kinetic_energy": "Se 69%, Pd 31%", "motion": "stretches Pd–Se"}, {"frequency_cm-1": 232, "symmetry": "A2g", "relative_intensity": null, "raman_active": false, "kinetic_energy": "Se 60%, Pd 40%", "motion": "stretches Pd–Se"}, {"frequency_cm-1": 232, "symmetry": "A2u (∥ c)", "relative_intensity": 0, "raman_active": false, "kinetic_energy": "Se 57%, Pd 43%", "motion": "stretches Pd–Se"}, {"frequency_cm-1": 234, "symmetry": "B1u", "relative_intensity": null, "raman_active": false, "kinetic_energy": "Se 54%, Pd 46%", "motion": "stretches Pd–Se"}, {"frequency_cm-1": 236, "symmetry": "Eu (⊥ c)", "relative_intensity": 13, "raman_active": false, "kinetic_energy": "Se 53%, Pd 47%", "motion": "stretches Pd–Se"}, {"frequency_cm-1": 237, "symmetry": "B2g", "relative_intensity": null, "raman_active": true, "kinetic_energy": "Se 65%, Pd 35%", "motion": "stretches Pd–Se"}, {"frequency_cm-1": 237, "symmetry": "A2g", "relative_intensity": null, "raman_active": false, "kinetic_energy": "Se 60%, Pd 40%", "motion": "stretches Pd–Se"}, {"frequency_cm-1": 239, "symmetry": "A1g", "relative_intensity": null, "raman_active": true, "kinetic_energy": "Se 63%, Pd 37%", "motion": "stretches Pd–Se"}, {"frequency_cm-1": 240, "symmetry": "A1u", "relative_intensity": null, "raman_active": false, "kinetic_energy": "Se 54%, Pd 46%", "motion": "stretches Pd–Se"}, {"frequency_cm-1": 241, "symmetry": "Eu (⊥ c)", "relative_intensity": 0, "raman_active": false, "kinetic_energy": "Se 62%, Pd 38%", "motion": "stretches Pd–Se"}, {"frequency_cm-1": 243, "symmetry": "B1g", "relative_intensity": null, "raman_active": true, "kinetic_energy": "Se 57%, Pd 43%", "motion": "stretches Pd–Se"}, {"frequency_cm-1": 245, "symmetry": "Eu (⊥ c)", "relative_intensity": 12, "raman_active": false, "kinetic_energy": "Se 61%, Pd 39%", "motion": "stretches Pd–Se"}, {"frequency_cm-1": 245, "symmetry": "B2g", "relative_intensity": null, "raman_active": true, "kinetic_energy": "Se 58%, Pd 42%", "motion": "stretches Pd–Se"}, {"frequency_cm-1": 246, "symmetry": "Eg", "relative_intensity": null, "raman_active": true, "kinetic_energy": "Pd 53%, Se 47%", "motion": "stretches Pd–Se"}, {"frequency_cm-1": 248, "symmetry": "B2u", "relative_intensity": null, "raman_active": false, "kinetic_energy": "Se 61%, Pd 39%", "motion": "stretches Pd–Se"}, {"frequency_cm-1": 253, "symmetry": "B1g", "relative_intensity": null, "raman_active": true, "kinetic_energy": "Se 60%, Pd 40%", "motion": "stretches Pd–Se"}, {"frequency_cm-1": 254, "symmetry": "B1u", "relative_intensity": null, "raman_active": false, "kinetic_energy": "Se 51%, Pd 49%", "motion": "stretches Pd–Se"}, {"frequency_cm-1": 256, "symmetry": "Eg", "relative_intensity": null, "raman_active": true, "kinetic_energy": "Se 50%, Pd 50%", "motion": "stretches Pd–Se"}, {"frequency_cm-1": 256, "symmetry": "A2g", "relative_intensity": null, "raman_active": false, "kinetic_energy": "Se 60%, Pd 40%", "motion": "stretches Pd–Se"}, {"frequency_cm-1": 257, "symmetry": "A1u", "relative_intensity": null, "raman_active": false, "kinetic_energy": "Se 57%, Pd 43%", "motion": "stretches Pd–Se"}, {"frequency_cm-1": 258, "symmetry": "Eg", "relative_intensity": null, "raman_active": true, "kinetic_energy": "Se 55%, Pd 45%", "motion": "stretches Pd–Se"}, {"frequency_cm-1": 259, "symmetry": "Eu (⊥ c)", "relative_intensity": 24, "raman_active": false, "kinetic_energy": "Se 56%, Pd 44%", "motion": "stretches Pd–Se"}, {"frequency_cm-1": 263, "symmetry": "B2g", "relative_intensity": null, "raman_active": true, "kinetic_energy": "Se 63%, Pd 37%", "motion": "stretches Pd–Se"}, {"frequency_cm-1": 263, "symmetry": "Eu (⊥ c)", "relative_intensity": 15, "raman_active": false, "kinetic_energy": "Se 55%, Pd 45%", "motion": "stretches Pd–Se"}, {"frequency_cm-1": 264, "symmetry": "A2u (∥ c)", "relative_intensity": 100, "raman_active": false, "kinetic_energy": "Se 53%, Pd 47%", "motion": "stretches Pd–Se"}, {"frequency_cm-1": 265, "symmetry": "A1g", "relative_intensity": null, "raman_active": true, "kinetic_energy": "Se 59%, Pd 41%", "motion": "stretches Pd–Se"}]}, "ground_state": {"method": "r²SCAN", "program": "dft", "energy_above_hull_meV_per_atom": 0, "magnetic_order": "none"}, "notes_on_the_results": {"notes": ["The Born charges, as means over directions and each element's atoms, are −0.77 for Pd and 0.77 for Se. A line's dipole needn't follow from the mean Born charges, since their principal values run from −2.09 to 0.59 for Pd and from −0.11 to 1.96 for Se.", "The remaining notes are on the crystal's structure and ground state.", "In r²SCAN, a gap as narrow as this crystal's is often half the real one, or less."]}, "run_times": {"this_property": ["r²SCAN DFPT Γ-point phonons, permittivity and Born charges with their ground state (48 atoms, 54 k-points, further k-points of its own for the field's response): 19 min on 16 vCPUs (AMD EPYC)."]}}